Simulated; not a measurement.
{"formula": "LaIrSi2", "space_group": "Cmcm", "property": "plasma frequency and Fermi velocity", "method": {"name": "r²SCAN", "program": "The DFT code and BoltzTraP2 26.3.1", "known_error": "In our tests on 28 metals, its plasma frequencies missed the measured ones by 13% in the median and were mostly too high, most of all in the magnets Fe and FeSn, at 1.7 and 2.6 times the measured."}, "notes": ["BoltzTraP2 interpolated the bands from 224 irreducible k-points. The sums over the Fermi surface are at 300 K, without spin–orbit coupling. The plasma frequency is Drude's, unscreened. All electrons are taken to have one mean free path λ, which isn't calculated. Correlations that make electrons heavier are left out."], "values": {"plasma_frequency_eV": 4.52, "rms_fermi_velocity_1e5_m_per_s": 5.72, "resistivity_times_mean_free_path_1e-16_ohm_m2": 14.8, "lowest_plasma_frequency_eV": 2.27, "highest_plasma_frequency_eV": 5.64, "resistivity_times_mean_free_path_along_best_axis_1e-16_ohm_m2": 9.84, "resistivity_times_mean_free_path_along_worst_axis_1e-16_ohm_m2": 46.5}, "structure": {"cell": {"a": 4.346, "b": 16.932, "c": 4.231}, "sites": [["La", "4c", 0, 0.1063, 0.25], ["Ir", "4c", 0, 0.3201, 0.25], ["Si", "4c", 0, 0.46, 0.25], ["Si", "4c", 0, 0.7506, 0.25]], "relaxed_in": "r²SCAN", "starting_structure": "a calculated one from the Alexandria database"}, "ground_state": {"method": "r²SCAN", "program": "dft", "energy_above_hull_meV_per_atom": 0, "magnetic_order": "none"}, "notes_on_the_results": {"notes": ["The plasma frequency is 5.64 eV along c, 4.93 along a and 2.27 along b, with a root mean square of 4.52. On their own k-mesh, these sums have 0.46 states per eV and atom at the Fermi level.", "The resistivity times λ is 9.84 × 10⁻¹⁶ Ω m² along c, 12.6 along a and 46.5 along b, with a harmonic mean of 14.8."]}, "run_times": {"this_property": ["r²SCAN single point with band energies (8 atoms, 270 k-points, bands at 88 k-points): 22 s on 4 vCPUs (AMD EPYC).", "r²SCAN single point with band energies, 2 runs (8 atoms, 270 k-points): 8 s (bands at 320 k-points) and 10 s (bands at 224 k-points) on 16 vCPUs (AMD EPYC).", "BoltzTraP2, band interpolation and Boltzmann transport, 2 runs (8 atoms): 4 s (5 bands, 88 irreducible k-points) and 4 s (6 bands, 224 irreducible k-points) on 4 vCPUs (AMD EPYC).", "Together these used 6.8 vCPU-minutes."]}}